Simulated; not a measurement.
{"formula": "K7BaY2B15O30", "space_group": "R32", "property": "elastic stiffness", "method": {"name": "r²SCAN, from the stresses under strains of about 1% with the atoms relaxed, at 0 K", "program": "dft", "known_error": "In our tests of r²SCAN on semiconductors and insulators without moments, the bulk modulus was typically 6% from the measured one (167 crystals), and the shear modulus 4%, mostly too high (57)."}, "notes": ["The constants are the independent ones, in Voigt's notation, with x along a and y in the plane of a and b.", "The first three moduli are a polycrystal's, as Hill's means of Reuss's and Voigt's bounds, and they give the sound speeds and the Debye temperature. The hydrostatic bulk modulus is a single crystal's, in the limit of zero pressure. The minimum conductivity is Cahill's estimate of what vibrations alone would carry in the same solid fully disordered, at high temperature, and isn't the crystal's.", "An elastically stable crystal can still have unstable vibrations.", "The remaining notes are on the crystal's structure and ground state.", "The gap in r²SCAN is typically 20 to 30% too narrow, by our tests."], "caution": "Some of these results are doubtful; see the notes after them.", "structure": {"cell": {"a": 13.005, "c": 15.849}, "sites": [["K", "3a", 0, 0, 0], ["K", "9d", 0.4888, 0, 0], ["K", "9e", 0.4656, 0, 0.5], ["Ba", "3b", 0, 0, 0.5], ["Y", "6c", 0, 0, 0.2685], ["B", "9d", 0.7484, 0, 0], ["B", "18f", 0.0795, 0.544, 0.2874], ["B", "18f", 0.1006, 0.8711, 0.1297], ["O", "18f", 0.005, 0.8167, 0.0756], ["O", "18f", 0.0082, 0.4746, 0.2203], ["O", "18f", 0.0364, 0.5974, 0.3406], ["O", "18f", 0.0367, 0.1455, 0.6314], ["O", "18f", 0.0639, 0.1671, 0.1955]], "relaxed_in": "r²SCAN", "starting_structure": "a measured one from the Crystallography Open Database"}, "values": {"bulk_modulus_GPa": 54.6, "shear_modulus_GPa": 12.1, "young_modulus_GPa": 33.9, "poisson_ratio": 0.4, "elastically_stable": true, "elastic_constants_GPa": {"C11": 69.8, "C12": 44.7, "C13": 44.6, "C33": 86.4, "C44": 33.5, "C14": 19.4}, "density_g_per_cm3": 2.64, "hydrostatic_bulk_modulus_GPa": 54.3, "bulk_modulus_bounds_GPa": [54.3, 54.9], "shear_modulus_bounds_GPa": [2.2, 22.1], "universal_anisotropy_index": 45, "bulk_over_shear_modulus": 4.5, "young_moduli_along_x_y_z_GPa": [5.1, 5.1, 51.7], "linear_compressibilities_along_x_y_z_per_TPa": [7.07, 7.07, 4.28], "longitudinal_sound_speed_km_per_s": 5.18, "transverse_sound_speed_km_per_s": 2.14, "mean_sound_speed_km_per_s": 2.43, "debye_temperature_K": 299, "minimum_lattice_thermal_conductivity_W_per_m_K": 0.9}, "ground_state": {"method": "r²SCAN", "program": "dft", "energy_above_hull_meV_per_atom": 4, "magnetic_order": "none"}, "notes_on_the_results": {"notes": ["The crystal is so anisotropic that its polycrystal's shear modulus, and what follows from that, is only a rough guide. The stiffness against a strain in the proportions ε₅ = −0.6, ε₆ = 1 is so near zero that a small error could make the crystal unstable.", "With so soft a strain, the shear modulus, and all that follows from that, is rough."]}, "run_times": {"this_property": ["r²SCAN relaxation in a fixed cell for the elastic constants, 5 runs (55 atoms, 32 k-points): from 28 s (4 steps) to 93 s (7 steps) on 16 vCPUs (AMD EPYC), summing to 5.6 min."]}}